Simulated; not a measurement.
{"formula": "CaMn6P4", "space_group": "P-6m2", "property": "electric field gradients and quadrupole couplings", "method": {"name": "r²SCAN", "program": "dft", "known_error": "In our tests on 74 crystals, none a known magnet or with a U, 83 quadrupole couplings lay typically 10% from the measured ones, but small ones can be far off, and in four salts with nearly degenerate d orbitals Fe's Mössbauer splittings were mostly 1.6 to 3 times too large."}, "notes": ["The gradients are for atoms at rest. Vzz is the tensor's principal value of largest size. A coupling is the size of eQVzz/h, for the isotope's tabulated quadrupole moment Q (Stone, IAEA, INDC(NDS)-0833, 2021). A site's number counts its element's sites in the structure's order.", "The remaining notes are on the crystal's structure and ground state.", "r²SCAN can give a metal moments that are too large, or that the real one lacks, and can choose the wrong order.", "r²SCAN's large moments on Mn made several metals' volumes over 5% too large in our tests."], "caution": "Some of these results are doubtful; see the notes after them.", "values": {"sites": {"Ca": {"Vzz_1e21_V_per_m2": -1.33, "asymmetry": 0.04, "isotope": "43Ca", "quadrupole_coupling_size_MHz": 1.31, "highest_NQR_line_MHz": 0.281}, "Mn1": {"Vzz_1e21_V_per_m2": -1.15, "asymmetry": 0.98, "isotope": "55Mn", "quadrupole_coupling_size_MHz": 9.16, "highest_NQR_line_MHz": 2.43}, "Mn2": {"Vzz_1e21_V_per_m2": 2.64, "asymmetry": 0.49, "Vzz_axis": "along c", "isotope": "55Mn", "quadrupole_coupling_size_MHz": 21.0, "highest_NQR_line_MHz": 6.06}, "P1": {"Vzz_1e21_V_per_m2": -2.35, "asymmetry": 0.76}, "P2": {"Vzz_1e21_V_per_m2": -1.97, "asymmetry": 0.08}}}, "structure": {"cell": {"a": 7.164, "c": 3.622}, "sites": [["Ca", "1a", 0, 0, 0], ["Mn", "3j", 0.5377, 0.4623, 0], ["Mn", "3k", 0.2039, 0.7961, 0.5], ["P", "1c", "1/3", "2/3", 0], ["P", "3k", 0.8208, 0.1792, 0.5]], "relaxed_in": "r²SCAN", "starting_structure": "a guess, made by putting other elements into a known structure and scaling its cell"}, "ground_state": {"method": "r²SCAN", "program": "dft", "energy_above_hull_meV_per_atom": 84, "magnetic_order": "ferrimagnetic"}, "notes_on_the_results": {"notes": ["By Löwdin's projections, Mn1's d orbitals hold 5.65 electrons, and dxy + dx²−y² − (dxz + dyz)/2 − dz² is −0.08, with z along the axis of Vzz; Mn2's d orbitals hold 5.79 electrons, and dxy + dx²−y² − (dxz + dyz)/2 − dz² is +0.01, with z along the axis of Vzz. These counts move charge from anions to cations, so they compare only between sites with like neighbours, and to about 0.03 electron. A positive imbalance makes Vzz more positive, but uneven p orbitals, which aren't counted, often outweigh it.", "At Ca, P1 and P2, a coarser mesh of k-points may change the gradient by up to a quarter, or by 0.04 × 10²¹ V/m² where it is small.", "The gradients are those of the magnetic state, whose order, uneven filling of the orbitals or slight distortion can give a site a gradient or an asymmetry that the structure's symmetry forbids. Where it makes a site's atoms differ, the largest is given. Vzz runs from ±0.37 to 1.15 at Mn1, from +1.69 to +2.64 at Mn2 and from −1.97 to +1.33 at P2. An NQR line leaves out the hyperfine field of that order, which would split it.", "Where the asymmetry is near 1, Vzz's sign and axis say little.", "The remaining notes are on the crystal's structure and ground state.", "A non-collinear magnetic order, of which none was calculated, is likely to be lower.", "In its magnetic order, a distortion strains the crystal by up to 0.6% and shifts atoms by up to 0.03 Å, which is averaged out in the structure that is given."]}, "run_times": {"this_property": ["r²SCAN single point with electric field gradients, 2 runs (11 atoms, spin-polarised): 30 s (540 k-points) and 89 s (1,176 k-points) on 16 vCPUs (AMD EPYC).", "r²SCAN single point (11 atoms, 540 k-points, spin-polarised): 48 s on 16 vCPUs (AMD EPYC).", "Together these used 45 vCPU-minutes."]}}